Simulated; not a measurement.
{"formula": "Li2TaNbO4", "space_group": "P-6m2", "property": "orbital make-up of the electronic states", "method": {"name": "r²SCAN, with Löwdin's projections of the states", "program": "our DFT code", "known_error": "In our tests on 61 crystals, our DFT code and VASP agreed within 0.05 eV on a centre and 1 point on a share nine times in ten, but another choice of orbitals often changes a share by 10 to 60% of itself, and typically moves a centre by 0.1 eV, or by 0.3 for an early metal's d and 0.7 for a metal's p."}, "notes": ["Our DFT code projects the states on free atoms' orbitals, made orthogonal by Löwdin's method, and our own script averages over energy, so counts and shares are approximate.", "A shell's centre is the mean energy of the middle 80% of its filled states, over all its element's atoms, and its marks are the means around their 10% and 90% points. Its count includes its share of the bonds, so a formally empty shell has one too.", "What a shell has below the lowest energy that is counted, as in the 2s bands of N, O and F, is left out, so its count can be short.", "Energies are from the valence-band top, and states are counted down to −12 eV. A shell may have gaps between its marks, so its centre is a mean and needn't be a level. Weight in a distant band can pull a mark far out, and the centre too.", "The shares of the highest filled and the lowest empty state are means over any states that are degenerate with them. Those within 0.3 eV can differ, since a flatter band nearby can outweigh that state.", "The rest of the states lies in shells that aren't named, such as most elements' outer s, or in no orbital, as between the atoms. Most metals' empty p shells aren't projected on, so their neighbours' counts and shares take in part of that weight.", "These states are calculated without spin–orbit coupling, which would split Ta 5d.", "The remaining notes are on the crystal's structure and ground state.", "The gap in r²SCAN is typically 20 to 30% too narrow, by our tests."], "values": {"filled_shells": {"Ta 5d": {"electrons_per_atom": 3.2, "centre_eV": -3.91, "lower_mark_eV": -7.8, "upper_mark_eV": -0.8}, "Nb 4d": {"electrons_per_atom": 3.3, "centre_eV": -4.03, "lower_mark_eV": -7.7, "upper_mark_eV": -1.1}, "O 2p": {"electrons_per_atom": 5.0, "centre_eV": -5.88, "lower_mark_eV": -7.7, "upper_mark_eV": -4.3}}, "shares_within_0.3_eV_of_the_valence_band_top_percent": {"Ta 5d": 52, "O 2p": 34, "Nb 4d": 7, "the rest": 7}, "shares_within_0.3_eV_of_the_conduction_band_bottom_percent": {"Nb 4d": 67, "O 2p": 27, "Ta 5d": 1, "the rest": 4}, "shares_of_the_highest_filled_state_percent": {"Ta 5d": 41, "O 2p": 38, "Nb 4d": 16, "the rest": 5}, "shares_of_the_lowest_empty_state_percent": {"Nb 4d": 69, "O 2p": 30, "the rest": 1}}, "structure": {"cell": {"a": 2.897, "c": 10.46}, "sites": [["Li", "2g", 0, 0, 0.2504], ["Ta", "1c", "1/3", "2/3", 0], ["Nb", "1f", "2/3", "1/3", 0.5], ["O", "2h", "1/3", "2/3", 0.3733], ["O", "2i", "2/3", "1/3", 0.1274]], "relaxed_in": "r²SCAN", "starting_structure": "a calculated one from the Open Quantum Materials Database"}, "ground_state": {"method": "r²SCAN", "program": "our DFT code", "energy_above_hull_meV_per_atom": 0, "magnetic_order": "none"}, "run_times": {"this_property": ["Our DFT code, r²SCAN single point with density of states (8 atoms, 300 k-points, 2,904-point k-mesh for the density of states): 48 s on 4 vCPUs (Intel Xeon)."]}}